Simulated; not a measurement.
{"formula": "C9H11BrN2O3", "space_group": "P-1", "property": "orbital make-up of the electronic states", "method": {"name": "r²SCAN+rVV10, with Löwdin's projections of the states", "program": "our DFT code", "known_error": "In our tests on 61 crystals, our DFT code and VASP agreed within 0.05 eV on a centre and 1 point on a share nine times in ten, but another choice of orbitals often changes a share by 10 to 60% of itself, and typically moves a centre by 0.1 eV, or by 0.3 for an early metal's d and 0.7 for a metal's p."}, "notes": ["Our DFT code projects the states on free atoms' orbitals, made orthogonal by Löwdin's method, and our own script averages over energy, so counts and shares are approximate.", "A shell's centre is the mean energy of the middle 80% of its filled states, over all its element's atoms, and its marks are the means around their 10% and 90% points. Its count includes its share of the bonds, so a formally empty shell has one too.", "What a shell has below the lowest energy that is counted, as in the 2s bands of N, O and F, is left out, so its count can be short.", "Energies are from the valence-band top, and states are counted down to −12 eV. A shell may have gaps between its marks, so its centre is a mean and needn't be a level. Weight in a distant band can pull a mark far out, and the centre too.", "The shares of the highest filled and the lowest empty state are means over any states that are degenerate with them. Those within 0.3 eV can differ, since a flatter band nearby can outweigh that state.", "The rest of the states lies in shells that aren't named, such as most elements' outer s, or in no orbital, as between the atoms.", "These states are calculated without spin–orbit coupling, which would split Br 4p.", "The remaining notes are on the crystal's structure and ground state.", "In a crystal of molecules, the gap in r²SCAN+rVV10 was typically 35 to 45% narrower than by G₀W₀ in our tests."], "structure": {"cell": {"a": 7.738, "b": 7.735, "c": 9.165, "alpha": 102.03, "beta": 97.97, "gamma": 108}, "sites": [["C", "2i", 0.0039, 0.3652, 0.2095], ["C", "2i", 0.149, 0.907, 0.2515], ["C", "2i", 0.1711, 0.6072, 0.8574], ["C", "2i", 0.217, 0.9811, 0.5348], ["C", "2i", 0.2572, 0.5107, 0.7412], ["C", "2i", 0.3544, 0.1124, 0.6547], ["C", "2i", 0.4113, 0.1819, 0.4376], ["C", "2i", 0.4779, 0.239, 0.595], ["C", "2i", 0.4839, 0.2672, 0.3212], ["H", "2i", 0.083, 0.7649, 0.261], ["H", "2i", 0.0427, 0.9579, 0.2048], ["H", "2i", 0.1015, 0.859, 0.5343], ["H", "2i", 0.1388, 0.5241, 0.9399], ["H", "2i", 0.155, 0.3793, 0.6669], ["H", "2i", 0.1883, 0.2601, 0.1509], ["H", "2i", 0.2437, 0.9048, 0.1746], ["H", "2i", 0.2714, 0.7446, 0.924], ["H", "2i", 0.257, 0.5994, 0.5379], ["H", "2i", 0.368, 0.4777, 0.8033], ["H", "2i", 0.4029, 0.6385, 0.3419], ["O", "2i", 0.0686, 0.2742, 0.1043], ["O", "2i", 0.0795, 0.4221, 0.3453], ["O", "2i", 0.3844, 0.2418, 0.1931], ["N", "2i", 0.2524, 0.0251, 0.4032], ["N", "2i", 0.3358, 0.6239, 0.643], ["Br", "2i", 0.3686, 0.1262, 0.863]], "relaxed_in": "r²SCAN+rVV10", "starting_structure": "a measured one from the Crystallography Open Database"}, "values": {"filled_shells": {"C 2p": {"electrons_per_atom": 2.6, "centre_eV": -5.52, "lower_mark_eV": -9.1, "upper_mark_eV": -1.4}, "H 1s": {"electrons_per_atom": 0.6, "centre_eV": -6.1, "lower_mark_eV": -9.9, "upper_mark_eV": -3.6}, "O 2p": {"electrons_per_atom": 4.6, "centre_eV": -4.17, "lower_mark_eV": -8.3, "upper_mark_eV": -1.5}, "N 2p": {"electrons_per_atom": 3.3, "centre_eV": -5.6, "lower_mark_eV": -9.8, "upper_mark_eV": -1.0}, "Br 4p": {"electrons_per_atom": 5.0, "centre_eV": -2.82, "lower_mark_eV": -5.9, "upper_mark_eV": -1.0}}, "shares_within_0.3_eV_of_the_valence_band_top_percent": {"C 2p": 72, "Br 4p": 15, "N 2p": 8, "O 2p": 4, "H 1s": 1, "the rest": 1}, "shares_within_0.3_eV_of_the_conduction_band_bottom_percent": {"C 2p": 59, "N 2p": 21, "O 2p": 11, "H 1s": 3, "Br 4p": 1, "the rest": 6}, "shares_of_the_highest_filled_state_percent": {"C 2p": 76, "Br 4p": 12, "N 2p": 7, "O 2p": 3, "H 1s": 1, "the rest": 1}, "shares_of_the_lowest_empty_state_percent": {"C 2p": 56, "N 2p": 22, "O 2p": 12, "H 1s": 3, "Br 4p": 1, "the rest": 6}}, "ground_state": {"method": "r²SCAN+rVV10", "program": "our DFT code", "energy_above_hull_meV_per_atom": 230, "magnetic_order": "none"}, "notes_on_the_results": {"notes": ["The remaining notes are on the crystal's structure and ground state.", "Its volume ends 6% smaller than in the measured structure from which it began. The calculation leaves out thermal and zero-point expansion."]}, "run_times": {"this_property": ["Our DFT code, r²SCAN+rVV10 single point with density of states (52 atoms, 48 k-points, 448-point k-mesh for the density of states): 2.1 min on 16 vCPUs (AMD EPYC)."]}}